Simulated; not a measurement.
{"formula": "Bi2CuSbS5", "space_group": "Cmc2_1", "property": "band gap under pressure", "method": {"name": "r²SCAN, from cells of slightly less and more volume with the shape and atoms relaxed, at 0 K", "program": "dft", "known_error": "In our tests of r²SCAN on nine mostly stiff crystals without moments, the gap's dE/d ln V was on average 1.0 eV from the measured one and its dE/dP 7 meV per GPa, though a soft crystal's error per GPa can be many times that."}, "notes": ["The remaining notes are on the crystal's structure and ground state.", "The ground state's two gaps alone don't show whether spin–orbit coupling has inverted the bands.", "r²SCAN puts Cu's and Ag's filled d levels too high, so such a compound's gap is typically 0.6 to 1.1 eV too narrow, and can close.", "With spin–orbit coupling a gap in r²SCAN is usually too narrow, unless the bands are inverted, so it needn't be nearer the real one than the gap without."], "caution": "Some of these results are doubtful; see the notes after them.", "values": {"gap_slope_with_pressure_meV_per_GPa": -50.6, "gap_slope_with_log_volume_eV": 1.51, "least_direct_gap_slope_with_log_volume_eV": 1.51, "hydrostatic_bulk_modulus_GPa": 29.8}, "structure": {"cell": {"a": 3.904, "b": 17.755, "c": 12.23}, "sites": [["Bi", "4a", 0, 0.084, 0], ["Bi", "4a", 0, 0.112, 0.3926], ["Cu", "4a", 0, 0.4278, 0.1997], ["Sb", "4a", 0, 0.229, 0.6421], ["S", "4a", 0, 0.0474, 0.5988], ["S", "4a", 0, 0.2962, 0.9566], ["S", "4a", 0, 0.3029, 0.2682], ["S", "4a", 0, 0.3702, 0.6598], ["S", "4a", 0, 0.4844, 0.3692]], "relaxed_in": "r²SCAN", "starting_structure": "a calculated one from the Alexandria database"}, "ground_state": {"method": "r²SCAN", "program": "dft", "energy_above_hull_meV_per_atom": 64, "band_gap_eV": 0.75, "band_gap_with_spin_orbit_eV": 0.38, "magnetic_order": "none"}, "notes_on_the_results": {"notes": ["With 2% less and more volume (steps of 0.02 in ln V), and the shape and atoms relaxed, the pressure changes by +0.63 and −0.57 GPa, which is a bulk modulus of 29.8 GPa. Each 1% of volume changes a by 0.08%, b by 0.65% and c by 0.27%.", "The r²SCAN gap changes by −31 meV when squeezed and by +30 meV when stretched, so dE/d ln V is 1.51 eV and dE/dP is −50.6 meV per GPa.", "The gap stays direct, so the least direct gap has nearly the same slope.", "Spin–orbit coupling may invert the bands, and these values, which leave it out, could then be far off."]}, "run_times": {"this_property": ["r²SCAN relaxation in a fixed cell, 6 runs (18 atoms, 120 k-points): from 28 s (4 steps) to 1.9 min (8 steps) on 16 vCPUs, summing to 5.9 min.", "r²SCAN single point with band energies, 3 runs (18 atoms, 81 k-points, bands at 54 k-points): 14 to 25 s each on 16 vCPUs, summing to 57 s.", "Together these used 1.8 vCPU-hours."]}}